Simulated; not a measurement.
{"formula": "CrP2O7", "space_group": "P2_1/c", "property": "relaxed structure and formation energy", "method": {"name": "r²SCAN+U (U = 1 eV on Cr)", "program": "dft", "known_error": "On oxides and halides with a U in our tests, it missed measured formation enthalpies by 0.03 eV per atom and volumes by 1% on average. Its competing phases and elements may have used any of our builds. Put on one zero, their energies agreed within 0.13 meV per atom in nine of ten, but about one magnetic run in fifty ended in another state."}, "notes": ["The hull is built from a list of measured and predicted phases of these elements, in the same method. Most of those were relaxed by a learned potential and then loosely by DFT, which in a few left the potential's cell as it was.", "The energies of the metals with a U, and of O₂, F₂ and Cl₂, each have a shift that is fitted to measured formation enthalpies.", "A label such as P1 counts that element's sites, in the structure's order.", "The formation energy is relative to Cr's fitted energy, black P (measured enthalpies usually start from red P or else from white P, which lies higher) and O₂'s fitted energy.", "r²SCAN+U can choose the wrong magnetic order, or give one to a crystal that really has none."], "caution": "Some of these results are doubtful; see the notes after them.", "values": {"formation_energy_eV_per_atom": -2.293, "energy_above_hull_meV_per_atom": 30, "band_gap_eV": 0.29, "gap_is_direct": false, "least_direct_gap_eV": 0.3, "density_g_per_cm3": 3.0, "volume_Å3_per_atom": 12.5, "magnetic_order": "ferromagnetic", "kind_of_order_is_decided_in_this_method": false, "net_moment_μB_per_formula_unit": 2.0, "dimensions_of_bonding": 3, "is_polar": false, "nearest_neighbours_Å": {"P–O": 1.52, "Cr–O": 1.88}, "neighbours": {"Cr": "6 O at 1.88 to 1.91 Å [CrO₆ octahedron]", "P1 and P2": "4 O at 1.52 to 1.58 Å", "O1, O2, O3, O4, O5 and O7": "1 P at 1.52 Å and 1 Cr at 1.88 to 1.91 Å (P–O–Cr 135 to 142°)", "O6": "2 P at 1.57 and 1.58 Å (159° apart)"}, "lowest_mixture_of_other_formulas": [{"formula": "Cr2P4O13", "space_group": "P2_1/c", "share_of_atoms": 0.95, "formation_energy_eV_per_atom": -2.445, "structure_is_from": "the Materials Project"}, {"formula": "O2", "share_of_atoms": 0.05}], "energy_above_that_mixture_meV_per_atom": 30}, "structure": {"cell": {"a": 8.388, "b": 4.864, "c": 13.454, "beta": 114.42}, "sites": [["Cr", "4e", 0.2434, 0.252, 0.4881], ["P", "4e", 0.1719, 0.7475, 0.6188], ["P", "4e", 0.3395, 0.7487, 0.8717], ["O", "4e", -0.0086, 0.6466, 0.1003], ["O", "4e", 0.168, 0.0501, 0.0836], ["O", "4e", 0.2705, 0.5681, 0.0725], ["O", "4e", 0.2156, 0.5654, 0.3974], ["O", "4e", 0.3243, 0.0521, 0.3966], ["O", "4e", 0.2884, 0.7381, 0.2453], ["O", "4e", 0.4739, 0.1426, 0.0792]], "relaxed_in": "r²SCAN+U (U = 1 eV on Cr)", "before_relaxation": {"source": "a calculated one from the Materials Project", "space_group": "P2_1/c", "cell": {"a": 8.669, "b": 5.159, "c": 13.235, "beta": 115.97}, "sites": [["Cr", "4e", 0.2272, 0.2434, 0.4655], ["P", "4e", 0.1878, 0.7307, 0.6139], ["P", "4e", 0.3389, 0.7406, 0.8602], ["O", "4e", 0.0196, 0.7223, 0.1226], ["O", "4e", 0.2011, 0.051, 0.0816], ["O", "4e", 0.2264, 0.58, 0.0409], ["O", "4e", 0.2294, 0.5449, 0.3746], ["O", "4e", 0.2644, 0.0323, 0.3551], ["O", "4e", 0.3383, 0.7236, 0.2389], ["O", "4e", 0.4756, 0.2367, 0.0535]]}}, "notes_on_the_results": {"notes": ["DFT reaches this structure both by itself and after a learned potential has taken the relaxation's first steps. No distortion of lower symmetry was looked for, except any that an order of spins or orbitals brings, so the crystal may be unstable against one.", "The crystal's relaxation moved far from the starting structure.", "Through its 6 O, Cr shares corners with 6 P. Through its 4 O, each P shares corners with 3 Cr and 1 P (P–O–P 159°).", "Another structure of this formula, one from the Materials Project in space group P2_1, lies 6 meV per atom below the crystal. That structure has a formation energy of −2.299 eV per atom and 12.4 Å³ per atom, and is listed with 20 atoms in its primitive cell. On its own mesh of k-points, that structure's gap is 0.6 eV in r²SCAN+U (a full calculation may find another magnetic order, and a gap that differs by about 1 eV).", "The magnetic order is undecided, since the lowest states are too close to rank with confidence.", "The gap depends on the order: in r²SCAN+U and on the same k-points, another state, with opposed spins and no net moment, has a gap that is 0.11 eV wider.", "Occupations of the d shells' natural orbitals, out of 1 for each spin, with U = 1 eV on Cr: Cr, majority 0.97 × 2, 0.38, 0.36 × 2 and minority 0.30 × 2, 0.19, 0.13, 0.12.", "The electrons with a U may settle in several states, and this is the lowest that a search found in this cell.", "The band gap is indirect, from the zone-boundary point k = (0.5, 0.5, 0) to Γ. Both edges of the gap belong to the majority spin. The least direct gap within one spin lies at Γ. Here k is in the reciprocal axes of the conventional cell.", "In our tests on oxides of tetravalent or pentavalent Cr, so narrow a gap in r²SCAN with a U was typically a quarter of HSE06's. So it may be several times too narrow, though the only one that we could set against measurement was too wide."]}, "run_times": {"relaxation_and_ground_state": ["The learned potential PET-OMat, first guess at the structure, which DFT may not use (40 atoms): 12 s on 4 vCPUs (Intel Xeon).", "r²SCAN+U single point, 120 runs (spin-polarised): from 9 s (40 atoms, 18 k-points) to 2.1 min (80 atoms, 16 k-points, light settings) on 16 vCPUs, summing to 73 min.", "r²SCAN+U single point, 2 runs (40 atoms, 24 k-points, light settings): 13 to 21 s each on 4 vCPUs (AMD EPYC).", "r²SCAN+U search for the lowest filling of the orbitals, 5 runs (40 atoms, spin-polarised, light settings): from 93 s to 12 min (both of those: 9 k-points) on 4 vCPUs, summing to 22 min.", "r²SCAN+U relaxation, 24 runs (spin-polarised): from 25 s (40 atoms, 36 k-points, 3 steps) to 59 min (160 atoms, 12 k-points, 32 steps) on 16 vCPUs, summing to 2.2 h.", "r²SCAN+U single point with band energies, 2 runs (40 atoms, 96 k-points, spin-polarised): 72 s (bands at 29 k-points) and 5.1 min (bands at 178 k-points) on 16 vCPUs.", "Together these used 58 vCPU-hours."]}}